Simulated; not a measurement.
{"formula": "Np2Se5", "space_group": "P4_2/nmc", "property": "band gap", "method": {"name": "HSE06, without phonons or spin–orbit coupling", "program": "dft", "known_error": "In our tests HSE06 left no gap in two magnets that are measured to have one of about 1 eV or more."}, "notes": ["The calculation keeps the crystal's symmetry, so it could miss a gap that needs orbitals or charges to order, or atoms to pair.", "The remaining notes are on the crystal's structure and ground state.", "A partly filled 5f shell has several states in r²SCAN, and a calculation can end in one that is up to 0.1 eV per atom above the lowest, with another gap and another ranking of the magnetic orders.", "The ground state's moments on neptunium are the spins alone, without the orbital moments that spin–orbit coupling brings. The real moments on neptunium, and their order, may be quite different, or they may vanish.", "r²SCAN puts the filled 5f levels of neptunium too high and the empty ones too low, which can close a gap, and then makes its magnetic order unreliable.", "r²SCAN can give a metal moments that are too large, or that the real one lacks, and can choose the wrong order."], "caution": "Some of these results are doubtful; see the notes after them.", "structure": {"origin_choice": 2, "cell": {"a": 5.489, "c": 10.925}, "sites": [["Np", "4d", 0.25, 0.25, 0.1493], ["Se", "2a", 0.75, 0.25, 0.75], ["Se", "8g", 0.25, 0.508, 0.8969]], "relaxed_in": "r²SCAN", "starting_structure": "a measured one from the Crystallography Open Database"}, "values": {"band_gap_eV": 0.0}, "ground_state": {"method": "r²SCAN", "program": "dft", "energy_above_hull_meV_per_atom": 13, "band_gap_eV": 0.0, "band_gap_with_spin_orbit_eV": 0.0, "magnetic_order": "ferromagnetic", "kind_of_order_is_decided_in_this_method": false}, "notes_on_the_results": {"notes": ["Neither spin has a gap at the Fermi level in HSE06.", "HSE06's state is the lower of two that were found with the d or f orbitals filled differently, by 20 meV per atom.", "The remaining notes are on the crystal's structure and ground state.", "The magnetic order is undecided, since the states that were compared may fill their orbitals differently."]}, "run_times": {"this_property": ["HSE06 single point with band energies (14 atoms, 75 k-points, bands at 8 k-points, spin-polarised): 14 min on 16 vCPUs (AMD EPYC).", "HSE06 single point with band energies (14 atoms, 75 k-points, bands at 8 k-points, spin-polarised): 36 min on 32 vCPUs (AMD EPYC).", "PBEsol+U single point, 3 runs (14 atoms, 8 k-points, spin-polarised): 13 to 19 s each on 4 vCPUs (AMD EPYC), summing to 49 s.", "PBEsol+U search for the lowest filling of the orbitals (14 atoms, 8 k-points, spin-polarised, light settings): 3.0 min on 4 vCPUs (AMD EPYC).", "HSE06 single point with band energies, with its SCF unconverged (14 atoms, 75 k-points, bands at 8 k-points, spin-polarised): 3.5 min on 32 vCPUs (AMD EPYC).", "Together these used 25 vCPU-hours."]}}